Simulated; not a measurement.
{"material": "amorphous Si₉₅Al₅ oxynitride with 52% N", "nominal_atomic_percent": {"Al": 1.95, "N": 31.75, "O": 29.3, "Si": 37.0}, "how_its_cells_were_made": "The learned potential PET-MAD-S 1.6 cooled 6 melts of about 100 atoms (starting temperature 3600 to 4400 K) at 80 to 96 K/ps, with its pressure corrected to DFT's, to 45% of their starting temperature, and then to 300 K in a few ps. VASP, in r²SCAN+rVV10 without spin, then relaxed each glass's atoms and volume at 0 K. Springs kept the hot anions from pairing. So fast a quench leaves more disorder than a real glass has, and the composition may really crystallise or unmix.", "cell": "Number 3 of 6. One cell's values scatter about the glass's.", "atoms_in_the_cell": {"Al": 2, "N": 32, "O": 31, "Si": 38}, "structure": {"method": "A learned potential's quench, last relaxed in r²SCAN+rVV10 by our DFT code.", "cubic_cell_side_angstrom": 11.158, "positions_angstrom": {"Al": [[9.83, 0.56, 2.89], [1.76, 3.31, 5.9]], "N": [[0.97, 1.51, 0.0], [9.76, 10.28, 7.12], [10.85, 1.23, 8.62], [3.97, 5.93, 11.04], [6.3, 2.43, 1.78], [7.12, 0.37, 5.76], [7.37, 0.19, 8.22], [2.64, 1.35, 8.86], [6.33, 5.0, 1.14], [6.44, 0.15, 11.08], [4.11, 1.54, 0.15], [2.44, 3.67, 10.38], [3.82, 10.27, 9.76], [2.67, 0.59, 4.95], [9.98, 6.22, 1.44], [7.11, 4.57, 9.42], [9.72, 3.82, 8.58], [1.64, 3.09, 4.14], [3.4, 5.89, 8.28], [2.16, 7.83, 9.84], [8.52, 0.5, 1.57], [4.66, 0.63, 7.18], [4.61, 3.55, 9.27], [0.72, 9.69, 5.2], [1.34, 7.68, 7.09], [9.19, 10.62, 10.11], [2.91, 10.1, 7.01], [2.0, 10.07, 0.6], [0.87, 10.36, 9.32], [10.72, 10.61, 1.6], [8.41, 6.93, 3.03], [1.48, 0.6, 2.79]], "O": [[0.88, 3.61, 1.73], [8.69, 4.28, 0.02], [3.99, 3.96, 1.61], [10.33, 6.36, 9.96], [9.63, 10.83, 4.42], [3.25, 7.92, 1.3], [2.65, 9.45, 3.28], [7.75, 6.83, 0.07], [8.78, 8.91, 1.07], [4.69, 6.31, 2.76], [6.59, 6.89, 4.86], [9.15, 1.79, 6.73], [10.33, 2.19, 3.23], [6.51, 2.59, 7.55], [4.22, 5.96, 5.34], [5.61, 4.94, 7.18], [3.91, 1.82, 2.9], [9.2, 8.3, 5.26], [0.93, 5.47, 8.4], [4.94, 10.26, 4.93], [4.5, 10.22, 1.32], [8.16, 1.98, 9.98], [7.18, 9.26, 4.04], [0.34, 3.12, 6.76], [8.4, 4.18, 2.72], [0.03, 4.31, 10.7], [10.66, 4.82, 3.66], [6.05, 4.44, 3.81], [6.29, 0.2, 3.0], [1.35, 6.25, 0.61], [3.22, 3.86, 6.52]], "Si": [[1.64, 9.12, 6.52], [4.58, 2.45, 1.57], [9.32, 10.41, 0.7], [0.22, 3.38, 3.24], [7.72, 0.4, 9.87], [1.1, 0.95, 9.5], [8.49, 0.28, 6.83], [6.28, 1.02, 7.18], [7.85, 7.84, 4.36], [3.52, 11.12, 8.29], [10.31, 2.48, 7.61], [4.71, 5.41, 1.37], [5.99, 3.89, 8.34], [6.91, 0.81, 1.6], [2.16, 9.54, 10.13], [1.71, 10.57, 4.03], [1.94, 6.83, 8.36], [8.66, 7.36, 1.34], [10.77, 5.01, 9.13], [4.06, 5.21, 6.79], [2.49, 1.71, 3.64], [6.45, 10.64, 4.42], [8.45, 3.52, 9.74], [7.36, 5.27, 11.0], [10.11, 9.68, 5.46], [3.12, 9.45, 1.72], [2.69, 7.02, 0.1], [3.87, 11.01, 5.87], [11.01, 5.89, 0.23], [10.36, 10.7, 8.77], [1.15, 3.21, 0.21], [5.41, 5.92, 4.21], [6.83, 3.95, 2.43], [0.98, 0.17, 1.19], [3.59, 4.87, 9.71], [3.51, 2.4, 9.94], [4.72, 11.05, 11.08], [9.39, 5.47, 2.86]]}}, "density": {"method": "The volume that VASP's r²SCAN+rVV10 gave after the learned potential's quench.", "known_error": "It was 4% from the measured density (root mean square) in 45 oxide glasses and dense films.", "g_per_cm3": 2.47}, "thermal_conductivity": {"method": "Calculated by the harmonic theory of Allen and Feldman, in r²SCAN+rVV10 without spin, by our plane-wave PAW DFT code. That relaxed the cell's atoms again at its volume, to 0.003 eV/Å, and found its force constants by perturbation theory, at 500 eV and Γ. They were interpolated to 4×4×4 wavevectors, with the long-ranged forces of the Born charges. A mode's diffusivity sums its couplings to the others by the heat flux, and we gave that sum's delta function a Gaussian's standard deviation of 1.7 meV, which is four spacings of the lower half of the modes. The modes have Bose–Einstein statistics, and the structure is frozen at every temperature. Anharmonicity, the long free paths of sound waves, any electrons' heat and a film's interfaces are left out.", "known_error": "It usually reads low, and it failed its check on films. For about 55 bulk oxide glasses at room temperature, it gave a median 0.8 of the measured value, and 0.65 to 1.1 for eight in ten. About a quarter of those were measured as diffusivities, which we multiplied by our own heat capacities. For 19 oxide and nitride films the median was 0.8 too, but that range was 0.5 to 1.6, and it predicted the changes between one laboratory's films no better than assuming none. In–Zn and In–Ga–Zn oxides read 0.45 to 0.75, and no oxide of Hf or Zr could be checked. Other temperatures are nearly unchecked, and the cold values can be much lower still, as Si₃N₄'s was at 100 K.", "at_300_k_w_per_m_k": 1.05, "along_x_y_and_z_at_300_k_w_per_m_k": [1.13, 0.961, 1.06], "by_temperature_w_per_m_k": {"100 K": 0.426, "150 K": 0.656, "200 K": 0.827, "250 K": 0.955, "300 K": 1.05, "400 K": 1.18, "500 K": 1.27, "600 K": 1.32}}, "dielectric_response": {"method": "Perturbation theory in r²SCAN+rVV10 by our DFT code, on a shifted 2×2×2 mesh, with the ions' part from the harmonic modes at Γ. One soft mode can dominate that part in a cell.", "known_error": "These weren't themselves checked against measurements. In 356 oxide cells both constants were a median 2% above those of a method in VASP, whose static constant erred by about 25% against measured oxides. That one was 1.6 to 1.8 times too high for five of nine films with much La or Zr, and only 0.4 to 0.6 of the four highest measured constants, those of Nb₂O₅, SrTa₂O₆, LaLuO₃ and a bismuth borate.", "electronic_dielectric_constant": 2.86, "static_dielectric_constant": 5.31, "mean_born_charges_e": {"Al": 2.7, "N": -2.15, "O": -1.79, "Si": 3.13}}, "run_times": ["r²SCAN+rVV10 relaxation, perturbation theory with a field and Allen–Feldman sums in our DFT code (103 atoms): 438 s on 16 vCPUs (AMD EPYC)."]}